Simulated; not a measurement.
{"formula": "TiSn9O20", "space_group": "C2/m", "property": "point defect", "of": {"defect": "interstitial Sn"}, "method": {"name": "DD-RSH-CAM supercell at one k-point, with the atoms held where r²SCAN left them after a search in PBEsol, and corrected for its size", "program": "VASP 6.6.1, with our DFT code for the band gap and the permittivities, and pydefect 0.10.1 for the correction", "known_error": "This sort of defect wasn't checked systematically, but donors' levels deeper than 0.1 eV were 0.4 eV from measured ones on average, and anion vacancies' 0.2 eV."}, "notes": ["Charges from +4 to 0 were calculated, in a supercell of 90 atoms whose images lie 10.0 Å apart. There, at one mean-value k-point, away from Γ, VASP relaxed 20 defect structures with PBEsol, and then, with r²SCAN, the best at each charge that the defect held. A relaxation stops, often at its first step in the second functional, once it is predicted to gain under 4 meV more in the first or 8 meV in the second, and that gain is counted. One that runs out of steps may have up to 50 meV left. The size correction (after Kumagai and Oba) uses a static permittivity of 12.7 to 17.0 by axis.", "But for a few atoms, the crystal's cell is nearly 5 copies of a smaller one. The smaller cell's bands and phonon branches are folded into this one's zone, so a gap may be direct, or a state or mode lie at Γ, only by that folding.", "Each charge's spin was chosen at a k-point that splits degenerate levels, and in PBEsol unless another came close there, so a higher one may be the true one. Only its likeliest places were calculated, so a lower one may have been missed. Only the nearest neighbours are listed, so longer bonds may be left out.", "A shallow level's depth isn't the hybrid's own, since the model takes its mass and permittivity from the study in r²SCAN.", "The remaining notes are on the crystal's structure and ground state.", "The gap in r²SCAN is typically 20 to 30% too narrow, by our tests."], "caution": "Some of these results are doubtful; see the notes after them.", "values": {"host_band_gap_eV": 4.47, "stable_charges": [4, 3, 2, 1, 0], "further_charges_may_be_stable": true, "transition_levels": [{"charges": "+4/+3", "above_valence_band_eV": 3.08, "below_conduction_band_eV": 1.39}, {"charges": "+3/+2", "above_valence_band_eV": 3.88, "below_conduction_band_eV": 0.59}, {"charges": "+2/+1", "above_valence_band_eV": 4.4, "below_conduction_band_eV": 0.07, "kind": "shallow donor"}, {"charges": "+1/0", "above_valence_band_eV": 4.45, "below_conduction_band_eV": 0.02, "kind": "shallow donor"}]}, "structure": {"cell": {"a": 14.379, "b": 6.705, "c": 7.425, "beta": 92.48}, "sites": [["Ti", "2a", 0, 0, 0], ["Sn", "2c", 0, 0, 0.5], ["Sn", "4i", 0.1976, 0, 0.1988], ["Sn", "4i", 0.1994, 0, 0.7015], ["Sn", "4i", 0.3992, 0, 0.4013], ["Sn", "4i", 0.4012, 0, 0.9022], ["O", "4g", 0, 0.2987, 0], ["O", "4i", 0.0565, 0, 0.2469], ["O", "4i", 0.1329, 0, 0.9428], ["O", "4i", 0.2599, 0, 0.4554], ["O", "4i", 0.338, 0, 0.1451], ["O", "4i", 0.4618, 0, 0.6567], ["O", "8j", 0.1009, 0.1946, 0.5952], ["O", "8j", 0.1999, 0.3056, 0.1976]], "relaxed_in": "r²SCAN", "starting_structure": "a calculated one from the Materials Project"}, "ground_state": {"method": "r²SCAN", "program": "our DFT code", "energy_above_hull_meV_per_atom": 11, "magnetic_order": "none"}, "notes_on_the_results": {"notes": ["VASP then ran DD-RSH-CAM on five of the defect's structures and on the perfect cell, with the atoms held. Those are the states that were stable in r²SCAN or might become so, and the hybrid hasn't tested any other charge. The valence-band top is the perfect cell's highest level, moved by r²SCAN's step from its k-point to the true top, and the gap of 4.5 eV is DD-RSH-CAM's by our DFT code. These values leave out spin–orbit coupling, which hardly changes the ground state's gap. DD-RSH-CAM's share of exact exchange falls from 100% at short range to 23% at long range, which is the inverse of the crystal's electronic permittivity, and is half way between at 0.3 Å. Where a band edge is made of d levels whose shell isn't full, DD-RSH-CAM's gap can be far too wide: by 1 to 3 eV in the monoxides from MnO to NiO (Liu et al., 2020, J. Phys.: Condens. Matter 32, 015502). In our tests it is 0.7 eV too wide in TiO₂, whose shell is empty, and in LiCoO₂, whose cobalt has no moment, it is 6.5 eV where HSE06 gives 4.2.", "As the Fermi level rises through the gap, the defect's charge goes from +4 to +3, then +2, then +1, then 0. (+4/+3) lies 3.08 eV above the valence-band top and 1.39 eV below the conduction-band bottom. (+3/+2) lies 3.88 eV above the valence-band top and 0.59 eV below the conduction-band bottom. (+2/+1) is shallow: no deeper state of its electron was found, and a hydrogen-like model with a calculated band mass of 0.27 free-electron masses binds it by roughly 0.069 eV. (+1/0) is shallow: no deeper state of its electron was found, and a hydrogen-like model with a calculated band mass of 0.27 free-electron masses binds it by roughly 0.017 eV. No negative state was found to be stable in the gap.", "Counting from the valence-band top, the study from r²SCAN's energies, in HSE06's gap of 3.3 eV, has (+4/+3) at 2.23 eV; (+3/+2) unsettled at 3.06 eV; (+2/+1) shallow, about 0.069 eV from the conduction-band bottom by a hydrogen-like model; (+1/0) shallow, about 0.017 eV from the conduction-band bottom by a hydrogen-like model. That puts (+4/+3) 1.04 eV below HSE06's conduction-band bottom. That study's energy at a charge of +3 isn't plain r²SCAN's, whose self-interaction tends to spread a carrier. The trapped electron's energy is taken from its orbital, as calculated in the same structure without that carrier.", "At a charge of +2, it has 4 O at 1.98 to 2.11 Å, and one Sn atom has moved 1.3 Å away from it. At a charge of +3, with one unpaired electron and 94% of the atoms' spin on one Ti, it has 6 O at 1.96 to 2.13 Å. At a charge of +4, it has 6 O at 1.95 to 2.12 Å.", "In DD-RSH-CAM some of the charge is in a band at a charge of +1, so that state is left out.", "At a charge of +3, DD-RSH-CAM leaves a force of 1.3 eV/Å, net of any in the perfect cell, on an atom, so that state might gain up to some tenths of an eV by relaxing. With self-interaction taken out, the study in r²SCAN traps an electron 1.04 eV from the conduction-band bottom, at a charge of +3. Methods can differ by half an eV or more on such a carrier, even on one structure.", "No run was made at a negative charge, since the search stops where PBEsol shows no level of the defect's own for more electrons, so such a state isn't ruled out.", "These further numbers aren't settled. A state at a charge of +1 isn't counted, since some of the charge is in a band. If it is counted, then by DD-RSH-CAM's own states, at +4, +3, +2 and +1, (+2/+1) lies 0.33 eV inside the conduction band. The energy of so spread an electron depends on the cell. At its one k-point, the perfect crystal's lowest empty level lies 0.84 eV above the conduction-band bottom, and the electron gains up to 0.40 eV by exchange with itself."]}, "run_times": {"this_property": ["Our DFT code, r²SCAN DFPT permittivity and Born charges with their ground state (30 atoms, 48 k-points, further k-points of its own for the field's response): 94 s on 16 vCPUs (AMD EPYC).", "Our DFT code, RPA@r²SCAN dielectric matrix at one q-point with its ground state (30 atoms, 4 k-points, 1,492 empty bands, 150 eV screening cutoff): 86 s on 16 vCPUs (Intel Xeon).", "Our DFT code, DD-RSH-CAM single point (30 atoms, 36 k-points): 3.3 min on 16 vCPUs (Intel Xeon).", "Our DFT code, r²SCAN single point (30 atoms, 36 k-points): 18 s on 4 vCPUs (Intel Xeon).", "Our DFT code, HSE06 single point (30 atoms, 36 k-points): 89 s on 16 vCPUs (AMD EPYC).", "Our DFT code, r²SCAN single point with band energies (30 atoms, 50 k-points, bands at 4 k-points): 29 s on 4 vCPUs (Intel Xeon Platinum 8488C).", "Our DFT code, r²SCAN DFPT Γ-point phonons, permittivity and Born charges with their ground state (30 atoms, 48 k-points, further k-points of its own for the field's response): 3.4 min on 16 vCPUs (AMD EPYC).", "pydefect, finite-size charge corrections, 28 runs: 2 to 4 s each on 4 vCPUs, summing to 79 s.", "Its runs, timed or not, include those on the perfect crystal, and the semilocal search for the defect's structures."]}}